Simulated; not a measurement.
{"formula": "LaPtGa2Al", "space_group": "Imm2", "property": "surface energy and work function", "of": {"face": "(0 0 1)", "terminations": ["La, with Ga at 0.98 Å beneath it as cut", "Pt, with GaAl at 1.25 Å beneath it as cut"]}, "method": {"name": "r²SCAN on a slab", "program": "dft", "known_error": "In our r²SCAN tests, work functions were 0.2 eV too low on average and up to 0.7 (37 faces of 16 crystals), and five elements' mean surface energies within 21% of measurement; compounds' are untested."}, "notes": ["The surface stress is rough: in our test on one face of a metal, it went from 0.8 to 1.9 N/m with the mesh and the thickness.", "The cut breaks 21.4 La–Pt (3.41 Å), 10.7 La–Al (3.51 Å), 10.7 La–Ga (3.51 Å) and 5.4 Pt–Ga (2.50 Å) bonds per nm², for the two new faces together.", "The slab's two sides differ, so its energy and stress are their means, and any pair of numbers is in the order of the terminations.", "The slab is bare and stoichiometric. A learned potential (PET-OMat) chose its cut and starting positions, from which r²SCAN relaxed it, with its middle held. A reconstruction may have been missed, and no other thickness was tried.", "The values leave out spin–orbit coupling."], "structure": {"cell": {"a": 4.287, "b": 4.359, "c": 10.728}, "sites": [["La", "2a", 0, 0, 0], ["Pt", "2a", 0, 0, 0.3589], ["Ga", "2a", 0, 0, 0.5919], ["Ga", "2b", 0, 0.5, 0.2413], ["Al", "2b", 0, 0.5, 0.7434]], "relaxed_in": "r²SCAN", "starting_structure": "a calculated one from the Alexandria database", "slab": {"atoms": 15, "thickness_A": 16.1, "surface_cell": {"a": 4.29, "b": 4.36, "gamma": 90.0}}}, "values": {"mean_surface_energy_J_per_m2": 1.49, "work_function_eV": [2.56, 4.8], "mean_tensile_surface_stress_averaged_over_directions_N_per_m": 0.5, "outer_atoms_move_out_from_slab_middle_A": [{"La": -0.27}, {"Pt": -0.09}]}, "ground_state": {"method": "r²SCAN", "program": "dft", "energy_above_hull_meV_per_atom": 20, "magnetic_order": "none"}, "notes_on_the_results": {"notes": ["Another cut of this face gives 1.6 J/m², as the mean of its two sides."]}, "run_times": {"this_property": ["The learned potential PET-OMat, first guess at the structure, which DFT may not use (5 atoms): 9 s on 4 vCPUs (Intel Xeon).", "The learned potential PET-OMat, screening and relaxations of candidate slabs, 3 runs (at most 112 atoms): from 31 s (1 face) to 1.7 min (12 faces) on 16 vCPUs, summing to 3.1 min.", "r²SCAN relaxation in a fixed cell, 5 runs (cell with vacuum): from 25 s (20 atoms, 81 k-points, 5 steps) to 98 s (30 atoms, 36 k-points, 6 steps) on 16 vCPUs, summing to 4.6 min.", "r²SCAN single point, 8 runs: from 19 s (5 atoms, 2,873 k-points) to 1.9 min (40 atoms, 63 k-points, cell with vacuum) on 16 vCPUs, summing to 7.4 min.", "r²SCAN single point, 2 runs (5 atoms): 34 s (13×13×13 k-mesh) and 1.9 min (2,025 k-points) on 4 vCPUs (Intel Xeon).", "Together these used 4.2 vCPU-hours.", "These runs were for 5 cuts of its faces together."]}}